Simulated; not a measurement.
{"formula": "Rb2CeUS4", "space_group": "P2/m", "property": "effective masses", "method": {"name": "r²SCAN+rVV10 without spin–orbit coupling or phonons, as the bare bands' conductivity masses, averaged over each edge's carriers at 300 K", "program": "The DFT code and BoltzTraP2 26.3.1", "known_error": "Our tests don't cover masses that fail their checks, or that are from a gap under 0.1 eV."}, "notes": ["In reality an actinide's 5f bands are much changed by spin–orbit coupling and by correlation, which are left out, so the figures for any edge that is made of them are only a rough guide.", "The remaining notes are on the crystal's structure and ground state.", "r²SCAN leaves the 4f electron of trivalent Ce at the Fermi level, which can make an insulator a metal. A partly filled 4f shell has several states in r²SCAN, and a calculation can end in one that is up to 0.1 eV per atom above the lowest.", "A partly filled 5f shell has several states in r²SCAN, and a calculation can end in one that is up to 0.1 eV per atom above the lowest, with another gap and another ranking of the magnetic orders.", "The ground state's moments on uranium are the spins alone, without the orbital moments that spin–orbit coupling brings. The real moments on uranium, and their order, may be quite different, or they may vanish.", "r²SCAN puts the filled 5f levels of uranium too high and the empty ones too low, so the real gap may be much wider than r²SCAN's.", "r²SCAN+rVV10 can choose the wrong magnetic order, or give one to a crystal that really has none."], "caution": "Some of these results are doubtful; see the notes after them.", "values": {"electron_mass_mₑ": null, "hole_mass_mₑ": null}, "structure": {"cell": {"a": 7.281, "b": 4.199, "c": 7.995, "beta": 107.63}, "sites": [["Rb", "1a", 0, 0, 0], ["Rb", "1e", 0.5, 0.5, 0], ["Ce", "1f", 0, 0.5, 0.5], ["U", "1g", 0.5, 0, 0.5], ["S", "2m", 0.2377, 0, 0.6994], ["S", "2n", 0.2711, 0.5, 0.3018]], "relaxed_in": "r²SCAN+rVV10", "starting_structure": "a calculated one from the Alexandria database"}, "ground_state": {"method": "r²SCAN+rVV10", "program": "dft", "energy_above_hull_meV_per_atom": 0, "magnetic_order": "ferromagnetic", "kind_of_order_is_decided_in_this_method": false}, "notes_on_the_results": {"notes": ["Carrier masses, by BoltzTraP2 on the DFT code's bands in r²SCAN+rVV10 without spin–orbit coupling, whose gap is 0.07 eV. They are averaged over the carriers in all of a band edge's valleys at 300 K, with one relaxation time, and over magnetic domains. Below, k is in the reciprocal axes of the conventional cell. The figures in these notes are only a guide, and aren't given as values.", "Electrons, whose edge lies at the zone-boundary point k = (0.5, 0.5, −0.5): 0.41 mₑ along b, 0.43 at 7° from a and 0.78 at 7° from the normal to the ab plane, with a harmonic mean of 0.49. Their density-of-states mass, that of one band with both spins which would hold as many carriers as all their valleys do, is 0.43 mₑ. At the edge's own wavevector, the next band of its spin lies 0.06 eV higher. Among the states within 0.1 eV of the edge, that vertical distance falls to about 0.03 eV. The other spin's edge lies about 0.33 eV higher.", "Holes, whose edge lies at Γ: 0.50 mₑ along b, 7.64 at 2° from the normal to the bc plane and 23.2 at 2° from c, with a harmonic mean of 1.39. Their density-of-states mass, that of one band with both spins which would hold as many carriers as all their valleys do, is 1.65 mₑ. At the edge's own wavevector, the next band of its spin lies 0.21 eV lower. Among the states within 0.1 eV of the edge, that vertical distance falls to about 0.12 eV. The other spin's edge lies about 2.73 eV lower.", "With a gap under 0.1 eV the masses are unsure, since a slight error in the levels could close it, or change a light mass greatly.", "The remaining notes are on the crystal's structure and ground state.", "The magnetic order is undecided, since an order that lay near or below parallel spins in rougher runs has no final run on this structure."]}, "run_times": {"this_property": ["r²SCAN+rVV10 single point with band energies, 5 runs (8 atoms, 420 k-points, spin-polarised): from 96 s (bands at 122 k-points) to 2.5 min (bands at 320 k-points) on 16 vCPUs (Intel Xeon), summing to 10 min.", "BoltzTraP2, band interpolation and Boltzmann transport (8 atoms, 8 bands, 644 irreducible k-points): 12 s on 4 vCPUs (AMD EPYC).", "Together these used 2.8 vCPU-hours."]}}